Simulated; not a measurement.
{"formula": "C7H14Cl2O3", "space_group": "Pmn2_1", "property": "refractive index and optical absorption", "method": {"name": "r²SCAN+rVV10 by independent particles, moved to HSE06's gap, without excitons, local fields, phonons or spin–orbit coupling", "program": "dft", "known_error": "In our tests on three crystals of molecules or rare-gas atoms the refractive index was 6 to 9% too high, partly because their relaxed cells are denser than the measured ones."}, "notes": ["The onsets rest on HSE06's gap, which is too narrow in such crystals, and leave out excitons, which lower a real edge and so take back much of that error, or reverse it. In our two tests, that gap lay 0.3 and 0.4 eV above the measured edge of absorption.", "Coordinates of k are in the reciprocal axes of the conventional cell.", "The remaining notes are on the crystal's structure and ground state.", "In a crystal of molecules, the gap in r²SCAN+rVV10 was typically 35 to 45% narrower than by G₀W₀ in our tests."], "values": {"refractive_index_at_long_wavelengths": 1.56, "electronic_permittivity": 2.44, "refractive_index_at_589_nm": 1.57, "refractive_index_at_589_nm_by_polarisation": {"along a": 1.62, "along b": 1.55, "along c": 1.56}, "birefringence_at_long_wavelengths": 0.068, "birefringence_at_589_nm": 0.072, "abbe_number": 70, "onset_of_direct_absorption_at_1_per_μm_eV": 7.2, "onset_above_band_gap_eV": 0.77, "onset_of_direct_absorption_at_10_per_μm_eV": 7.7, "direct_absorption_at_589_nm_per_μm": 0, "efficiency_of_an_ideal_solar_cell_0.5_μm_thick_by_direct_absorption_percent": 0.0}, "structure": {"cell": {"a": 11.342, "b": 10.384, "c": 4.221}, "sites": [["C", "2a", 0, 0.0418, 0], ["C", "2a", 0, 0.5835, 0.378], ["C", "2a", 0, 0.7205, 0.2648], ["C", "4b", 0.1027, 0.3914, 0.3833], ["C", "4b", 0.2103, 0.3224, 0.2674], ["H", "2a", 0, -0.0246, 0.1976], ["H", "2a", 0, 0.1417, 0.076], ["H", "2a", 0, 0.5775, 0.639], ["H", "2a", 0, 0.7247, 0.0065], ["H", "4b", 0.0784, 0.7696, 0.3536], ["H", "4b", 0.0989, 0.3962, 0.6439], ["H", "4b", 0.2115, 0.2246, 0.3615], ["H", "4b", 0.2112, 0.3186, 0.0093], ["H", "4b", 0.2115, 0.6265, 0.8496], ["O", "2a", 0, 0.3262, 0.2759], ["O", "4b", 0.102, 0.5194, 0.2656], ["Cl", "4b", 0.1301, 0.0138, 0.7748]], "relaxed_in": "r²SCAN+rVV10", "starting_structure": "a measured one from the Crystallography Open Database"}, "ground_state": {"method": "r²SCAN+rVV10", "program": "dft", "energy_above_hull_meV_per_atom": 187, "magnetic_order": "none"}, "notes_on_the_results": {"notes": ["Every transition is moved up by 1.35 eV, which makes the least direct gap 6.80 eV, as in HSE06. The band gap in HSE06 is 6.43 eV, and without phonons nothing is absorbed between the two.", "The transition across r²SCAN+rVV10's least direct gap, at a point near k = (0.02, 0.39, 0.42), is forbidden or nearly so: its Kane energy 2|p|²/m is under 0.01 eV. The first transition at that point whose mean Kane energy is 1 eV or more lies 1.37 eV higher.", "Direct absorption that is under 1 per μm, but can still matter in a thick piece, begins at the least direct gap of 6.80 eV.", "Some polarisation reaches 1 per μm at 7.15 eV, and at 7.59 eV all of them do, a spread of 0.43 eV. By axis, it is first reached at 7.59 eV along a, 7.15 eV along b and 7.50 eV along c. In between, the strongest absorption falls back to 1.0 per μm, at 7.34 eV.", "Up to 14 eV, the mean ε₂, smoothed by 0.1 eV, has 5 peaks, of which the lowest in energy and the most prominent are 0.77 at 7.8 eV, 0.94 at 8.8 eV, 1.7 at 9.6 eV and 3.8 at 12.4 eV.", "The remaining notes are on the crystal's structure and ground state.", "Its volume ends 8% smaller than in the measured structure from which it began. The calculation leaves out thermal and zero-point expansion."]}, "run_times": {"this_property": ["HSE06 single point with band energies (52 atoms, 12 k-points, bands at 5 k-points): 41 s on 16 vCPUs (AMD EPYC).", "r²SCAN+rVV10 single point with independent-particle optics (52 atoms, 40 k-points, 20-point k-mesh for the optics, 197 bands, k·p interpolation between the k-points): 43 s on 16 vCPUs (AMD EPYC).", "r²SCAN+rVV10 single point with independent-particle optics (52 atoms, 40 k-points, 1 k-point for the optics, 84 empty bands): 37 s on 16 vCPUs (AMD EPYC).", "Together these used 32 vCPU-minutes."]}}